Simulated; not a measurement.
{"formula": "ZrO", "space_group": "P-62m", "property": "Seebeck coefficient against doping and temperature", "of": {"carriers": "holes"}, "method": {"name": "Boltzmann equation at a constant relaxation time, on r²SCAN's bands with spin–orbit coupling", "program": "The DFT code and BoltzTraP2 26.3.1", "known_error": "In our tests on six undoped semimetals at 300 K, it had the wrong sign in four, and missed the measured coefficients by 9 to 177 μV/K. Our only test on a doped crystal whose bands overlap by over 0.1 eV in r²SCAN was Cu₃SbSe₄, which is really a semiconductor, and there it missed measured coefficients by up to 340 μV/K."}, "notes": ["BoltzTraP2 interpolated the bands from 280 k-points that symmetry leaves distinct, and misses further points near the edges by about 1 meV.", "Each mass is that of one parabolic band with as many holes and the same conductivity or Seebeck coefficient. Those are of the holes alone, and count the undoped crystal's own among them.", "The values without an axis are for grains of all orientations side by side.", "While one sign of carrier conducts, the coefficient depends on how the relaxation time changes with energy, and not on its length. The second set of values has scattering in proportion to the density of states, which in doped crystals missed measurements by more, nearly always falling short, and sometimes had the wrong sign. Among undoped semimetals it had the measured sign in CoSi, NbP, NbAs and TaAs, but on r²SCAN's bands not in Fe₂VAl.", "Doping only moves the Fermi level in the static crystal's bands, which is crude at 10²¹ per cm³. Phonon drag and polarons are left out, and whether the crystal can be so doped or so heated isn't calculated."], "caution": "Some of these results are doubtful; see the notes after them.", "structure": {"cell": {"a": 5.285, "c": 3.192}, "sites": [["Zr", "1a", 0, 0, 0], ["Zr", "2d", "1/3", "2/3", 0.5], ["O", "3f", 0.4057, 0, 0]], "relaxed_in": "r²SCAN", "starting_structure": "a calculated one from the Materials Cloud three-dimensional crystals database, as copied in the data set Massive Atomic Diversity"}, "values": {"net_doping_per_cm3": [1e+18, 1e+19, 1e+20, 1e+21], "seebeck_coefficient_microvolt_per_K": {"300 K": [9, 11, 21, 25], "600 K": [7, 9, 27, 48], "900 K": [2, 4, 25, 67]}, "seebeck_coefficient_with_scattering_by_density_of_states_microvolt_per_K": {"300 K": [-76, -74, -39, 12], "600 K": [-76, -77, -76, 19], "900 K": [-60, -62, -69, 9]}, "seebeck_coefficient_by_axis_microvolt_per_K": {"a": {"300 K": [-14, -14, -8, 20], "600 K": [-27, -27, -19, 38], "900 K": [-38, -37, -28, 50]}, "c": {"300 K": [84, 84, 75, 27], "600 K": [110, 111, 114, 53], "900 K": [110, 112, 125, 78]}}, "conductivity_over_relaxation_time_1e18_per_ohm_m_s": {"300 K": [13, 13, 14, 34], "600 K": [15, 15, 15, 34], "900 K": [17, 17, 17, 34]}, "conductivity_over_relaxation_time_by_axis_1e18_per_ohm_m_s": {"a": {"300 K": [15, 15, 14, 18], "600 K": [16, 16, 15, 19], "900 K": [18, 18, 17, 20]}, "c": {"300 K": [9.4, 9.9, 15, 66], "600 K": [11, 11, 16, 65], "900 K": [14, 14, 18, 64]}}, "undoped_seebeck_coefficient_microvolt_per_K": {"300 K": 9, "600 K": 7, "900 K": 2}, "undoped_seebeck_coefficient_with_scattering_by_density_of_states_microvolt_per_K": {"300 K": -77, "600 K": -75, "900 K": -60}, "undoped_seebeck_coefficient_by_axis_microvolt_per_K": {"a": {"300 K": -14, "600 K": -28, "900 K": -38}, "c": {"300 K": 84, "600 K": 109, "900 K": 109}}, "undoped_conductivity_over_relaxation_time_1e18_per_ohm_m_s": {"300 K": 13, "600 K": 15, "900 K": 17}, "undoped_conductivity_over_relaxation_time_by_axis_1e18_per_ohm_m_s": {"a": {"300 K": 15, "600 K": 16, "900 K": 18}, "c": {"300 K": 9.4, "600 K": 11, "900 K": 14}}, "undoped_carriers_of_each_sign_per_cm3": {"300 K": 7.9e+19, "600 K": 9.6e+19, "900 K": 1.3e+20}, "fermi_level_below_the_valence_band_top_eV": {"300 K": [0.05, 0.05, 0.09, 0.33], "600 K": [0.03, 0.03, 0.07, 0.32], "900 K": [0.01, 0.01, 0.05, 0.31]}, "conductivity_mass_in_electron_masses": {"300 K": [0.77, 0.77, 0.78, 0.86], "600 K": [0.79, 0.79, 0.8, 0.87], "900 K": [0.81, 0.81, 0.82, 0.89]}, "seebeck_mass_in_electron_masses": {"300 K": [1.1, 1.1, 1.1, 0.99], "600 K": [1.1, 1.1, 1.0, 1.0], "900 K": [1.0, 1.0, 1.0, 1.0]}, "highest_power_factor_over_relaxation_time_1e10_W_per_m_K2_s": {"300 K": 2.1, "600 K": 7.8, "900 K": 16}, "doping_at_that_power_factor_per_cm3": {"300 K": 1e+21, "600 K": 1e+21, "900 K": 1e+21}, "seebeck_coefficient_at_that_power_factor_microvolt_per_K": {"300 K": 25, "600 K": 48, "900 K": 67}, "overlap_of_these_bands_eV": 0.39}, "ground_state": {"method": "r²SCAN", "program": "dft", "energy_above_hull_meV_per_atom": 0, "magnetic_order": "none"}, "notes_on_the_results": {"notes": ["The undoped crystal's own electrons and holes change the coefficient by 10 μV/K or more up to 10²⁰ per cm³ at 300 K, up to 10²¹ at 600 K and up to 10²¹ at 900 K, and the second set's often at heavier doping and lower temperature too. Those values hang on the overlap, and on giving electrons and holes the same relaxation time. r²SCAN can close a real gap. HSE06 gives these bands no gap.", "The bands have an overlap of 0.39 eV, against an overlap of 0.39 eV without spin–orbit coupling. A narrow gap or an overlap can change much with the method, and these results with it.", "Within 0.3 eV of their top, the valence bands have maxima at A (one valley). Valleys with a barrier of under 15 meV between them count as one.", "If the real crystal has a gap, even HSE06 may leave it too narrow or closed, since the structure was relaxed without one, which can move the bonds that set it.", "The undoped values hang on the overlap, and the coefficient above all on the assumption that electrons and holes have the same relaxation time. At 300, 600 and 900 K the two sets disagree even in its sign, so the bands alone don't settle it.", "The highest power factor is sought among the dopings of 10¹⁷ to 10²¹ per cm³ that give the coefficient the carriers' own sign, and leave the Fermi level within 0.5 eV of the overlap. At 300, 600 and 900 K it is still rising at one of those limits. At 300, 600 and 900 K its coefficient is under 100 μV/K in size, so the carriers' own conduction of heat would leave a poor thermoelectric.", "The remaining notes are on the crystal's structure and ground state.", "The ground state's bands, in r²SCAN, touch or overlap only slightly, and that functional can close a real gap."]}, "run_times": {"this_property": ["r²SCAN+SOC single point with band energies, 4 runs (6 atoms, 832 k-points): from 15 s (bands at 56 k-points) to 32 s (bands at 135 k-points) on 16 vCPUs, summing to 87 s.", "BoltzTraP2, band interpolation and Boltzmann transport (6 atoms, 10 bands, 280 irreducible k-points): 36 s on 4 vCPUs (Intel Xeon).", "BoltzTraP2, band interpolation and search for valleys (6 atoms, 10 bands, 280 irreducible k-points): 25 s on 4 vCPUs (Intel Xeon).", "Together these used 27 vCPU-minutes."]}}